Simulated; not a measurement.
{"formula": "Mg14NiCoO16", "space_group": "Pmmm", "property": "phonon spectrum", "method": {"name": "harmonic phonons by finite displacements in r²SCAN+U", "program": "The DFT code for the forces and phonopy 4.13 for the interpolation, with our own scripts for the force constants and sums", "known_error": "In our tests of r²SCAN on magnetic insulators, mostly with a U, the highest optical frequency at Γ, without any longitudinal shift, was typically 1% from the measured one and at worst 35% (17 crystals), and the entropy, which lacks the spins' part, up to 22% too low (4)."}, "notes": ["The force constants are from frozen waves at 8 distinct wavevectors, on a superlattice that is at least 8 Å across.", "Its magnetic state has less symmetry than its space group, as has any distortion that comes with it, which can split modes, and where it makes two kinds of one named point, the softer is listed.", "The LO–TO splitting is from Born charges and ε∞ found by perturbation theory with PBEsol+U, on the crystal as relaxed in PBEsol+U, with a U of 3.32 eV on Co and 6.2 eV on Ni, so the longitudinal modes and the highest frequency are less sure than the rest.", "The optical frequencies at Γ are without the shift of the longitudinal modes.", "On a superlattice under 10 Å across the displacements may be off by 5% or more, since it has few of the long waves on which they rest.", "The sums over the modes are given whether or not the crystal survives to each temperature, and leave out anharmonicity, thermal expansion and the spins' part.", "But for a few atoms, the crystal's cell is nearly 16 copies of a smaller one.", "The smaller cell's bands and phonon branches are folded into this one's zone, so a gap may be direct, or a state or mode lie at Γ, only by that folding.", "An instability between the calculated wavevectors could be missed, as could a weak one to a uniform strain.", "The Debye temperature is that of a Debye spectrum with the same mean frequency, and can lie far from the usual one, which rests on the sound waves.", "The dispersion's lines are in the reciprocal axes of the conventional cell, and run from Γ up to the wave that doubles the primitive cell. A point with * is interpolated, which is least sure for the lowest branches, and can make a real mode imaginary. At ζ = 0 the longitudinal modes have their shift for that direction. On a superlattice under 10 Å across, a low mode with * can be off by half or more, as one was in our test of HfVGe. The moments make some equivalent directions unlike. Each line is only one of those, and its indices don't say which. Only the lowest and the highest modes are listed, and … stands for the rest.", "Wavevectors q are in the reciprocal axes of the conventional cell.", "The remaining notes are on the crystal's structure and ground state.", "In our tests on oxides, the gap in r²SCAN with a U missed measured ones by 0.5 eV on average, and was about as often too wide as too narrow.", "r²SCAN+U can choose the wrong magnetic order, or give one to a crystal that really has none."], "caution": "Some of these results are doubtful; see the notes after them.", "structure": {"cell": {"a": 4.206, "b": 8.414, "c": 8.41}, "sites": [["Mg", "1a", 0, 0, 0], ["Mg", "1e", 0, 0.5, 0], ["Mg", "2o", 0.5, 0.2499, 0], ["Mg", "2p", 0.5, 0.249, 0.5], ["Mg", "2s", 0.5, 0, 0.2513], ["Mg", "2t", 0.5, 0.5, 0.2504], ["Mg", "4u", 0, 0.2495, 0.2509], ["Ni", "1c", 0, 0, 0.5], ["Co", "1g", 0, 0.5, 0.5], ["O", "1b", 0.5, 0, 0], ["O", "1d", 0.5, 0, 0.5], ["O", "1f", 0.5, 0.5, 0], ["O", "1h", 0.5, 0.5, 0.5], ["O", "2m", 0, 0.2496, 0], ["O", "2n", 0, 0.2481, 0.5], ["O", "2q", 0, 0, 0.249], ["O", "2r", 0, 0.5, 0.2474], ["O", "4v", 0.5, 0.25, 0.2508]], "relaxed_in": "r²SCAN+U (U = 2.4 eV on Ni and 2.3 eV on Co)", "starting_structure": "a calculated one from the Materials Project"}, "values": {"has_imaginary_modes": false, "highest_frequency_cm-1": 691, "optical_frequencies_at_gamma_cm-1": [177, 182, 184, 187, 213, 214, 214, 214, 224, 229, 249, 262, 262, 265, 266, 268, 287, 287, 287, 297, 315, 316, 316, 325, 325, 328, 332, 337, 338, 339, 342, 349, 349, 362, 366, 371, 371, 377, 377, 377, 378, 379, 397, 398, 399, 401, 403, 414, 415, 416, 416, 417, 420, 420, 420, 421, 423, 423, 426, 429, 439, 441, 444, 446, 449, 449, 451, 452, 454, 455, 456, 457, 457, 462, 493, 493, 496, 496, 499, 501, 501, 502, 544, 548, 548, 564, 577, 586, 597, 604, 613, 625, 630], "highest_longitudinal_frequency_at_gamma_cm-1": 688, "frequencies_at_zone_boundary_cm-1": {"q = (0, 0, 1/2)": [110, 111, 118, 119, 158, 182, 186, 191, 212, 225, 228, 231, 232, 246, 254, 254, 261, 262, 273, 273, 279, 294, 295, 299, 305, 310, 316, 320, 322, 325, 325, 340, 343, 357, 362, 362, 365, 366, 383, 388, 388, 388, 389, 396, 399, 399, 403, 403, 404, 406, 407, 408, 409, 410, 411, 413, 413, 415, 420, 427, 429, 429, 431, 434, 439, 440, 441, 442, 443, 451, 455, 457, 458, 461, 464, 464, 478, 486, 489, 492, 519, 525, 525, 526, 529, 539, 540, 540, 542, 571, 592, 625, 625, 627, 669, 691], "q = (0, 1/2, 0)": [113, 114, 114, 114, 165, 168, 204, 210, 211, 213, 213, 215, 243, 245, 254, 255, 262, 263, 271, 273, 286, 287, 306, 307, 307, 308, 310, 313, 314, 315, 342, 342, 350, 353, 354, 356, 364, 364, 385, 386, 386, 389, 394, 396, 398, 400, 401, 402, 406, 406, 407, 409, 409, 410, 412, 412, 416, 417, 421, 425, 428, 431, 431, 434, 438, 439, 441, 443, 445, 450, 452, 455, 460, 463, 463, 467, 481, 484, 488, 489, 523, 526, 528, 528, 532, 533, 534, 535, 559, 561, 610, 611, 624, 627, 673, 675], "q = (0, 1/2, 1/2)": [139, 140, 140, 144, 150, 152, 175, 176, 219, 221, 224, 228, 244, 247, 261, 263, 270, 271, 286, 287, 288, 290, 293, 293, 294, 294, 298, 299, 305, 306, 310, 310, 357, 361, 362, 362, 379, 379, 381, 386, 388, 391, 401, 401, 401, 403, 404, 404, 410, 410, 411, 411, 412, 412, 412, 413, 416, 418, 419, 421, 424, 425, 426, 428, 432, 435, 436, 439, 442, 451, 452, 453, 454, 455, 456, 456, 492, 494, 495, 497, 513, 514, 526, 526, 541, 542, 543, 546, 562, 562, 564, 567, 667, 670, 673, 675], "q = (1/2, 0, 0)": [177, 183, 208, 213, 214, 217, 220, 225, 249, 264, 265, 266, 268, 268, 270, 270, 273, 274, 274, 278, 279, 297, 299, 313, 314, 316, 316, 324, 325, 326, 332, 334, 337, 346, 356, 360, 361, 361, 362, 363, 365, 365, 367, 368, 371, 371, 373, 373, 374, 378, 378, 379, 390, 391, 399, 401, 413, 414, 415, 418, 421, 422, 423, 428, 444, 450, 454, 455, 456, 458, 458, 460, 461, 463, 495, 496, 501, 501, 511, 511, 517, 551, 564, 569, 572, 572, 577, 583, 583, 586, 587, 590, 592, 600, 614, 626], "q = (1/2, 0, 1/2)": [184, 191, 207, 213, 217, 220, 225, 231, 246, 254, 261, 262, 267, 270, 271, 271, 272, 273, 279, 282, 282, 283, 283, 288, 290, 294, 299, 305, 320, 341, 343, 345, 358, 360, 361, 364, 366, 366, 366, 366, 367, 368, 370, 372, 385, 388, 389, 395, 397, 398, 401, 402, 402, 404, 406, 408, 408, 412, 413, 413, 413, 415, 420, 429, 430, 431, 431, 433, 436, 437, 447, 477, 477, 478, 484, 487, 488, 489, 491, 493, 519, 525, 528, 539, 574, 574, 585, 592, 594, 594, 595, 600, 600, 625, 626, 628], "q = (1/2, 1/2, 1/2)": [188, 198, 198, 202, 217, 217, 238, 239, 239, 240, 249, 249, 251, 253, 257, 258, 275, 276, 279, 279, 280, 281, 294, 294, 307, 308, 308, 308, 327, 328, 331, 332, 360, 381, 382, 384, 387, 387, 388, 388, 388, 391, 391, 391, 391, 392, 393, 394, 395, 396, 396, 397, 398, 398, 400, 401, 402, 403, 404, 408, 414, 415, 417, 417, 428, 430, 432, 437, 438, 440, 441, 443, 462, 462, 464, 466, 470, 470, 485, 486, 543, 546, 547, 548, 548, 549, 553, 559, 600, 602, 618, 625, 626, 628, 630, 630], "q = (1/2, 1/2, 0)": [189, 199, 200, 202, 212, 213, 240, 241, 253, 253, 255, 256, 263, 266, 269, 269, 273, 273, 281, 282, 282, 283, 292, 292, 297, 297, 299, 300, 333, 334, 340, 345, 345, 356, 356, 361, 362, 367, 368, 369, 371, 371, 372, 372, 373, 388, 388, 391, 398, 399, 401, 402, 403, 405, 405, 405, 406, 408, 410, 410, 412, 414, 417, 418, 432, 432, 434, 438, 460, 463, 464, 465, 474, 474, 483, 485, 486, 488, 489, 491, 527, 527, 529, 529, 573, 576, 582, 584, 592, 593, 594, 603, 618, 618, 623, 626]}, "dispersion_cm-1": {"(ζ, 0, 0)": {"ζ = 0": [0, 0, 0, 177, 182, 185, 187, 213, 214, 214, 214, 224, 229, 249, 262, 262, 265, "…", 604, 613, 625, 630, 675], "ζ = 1/4*": [113, 114, 165, 193, 199, 205, 209, 213, 215, 239, 243, 250, 253, 254, 262, "…", 607, 613, 621, 625, 661], "ζ = 1/2": [177, 183, 208, 213, 214, 217, 220, 225, 249, 264, 265, 266, 268, 268, 270, "…", 590, 592, 600, 614, 626]}, "(0, ζ, 0)": {"ζ = 0": [0, 0, 0, 177, 182, 185, 187, 213, 214, 214, 214, 224, 229, 249, 262, 262, 265, "…", 604, 613, 625, 630, 674], "ζ = 1/4*": [59, 59, 87, 157, 159, 190, 194, 211, 213, 217, 219, 226, 235, 247, 254, "…", 608, 612, 630, 654, 677], "ζ = 1/2": [113, 114, 114, 114, 165, 168, 204, 210, 211, 213, 213, 215, 243, 245, 254, 255, "…", 611, 624, 627, 673, 675]}, "(0, 0, ζ)": {"ζ = 0": [0, 0, 0, 177, 182, 185, 187, 213, 214, 214, 214, 224, 229, 249, 262, 262, 265, "…", 603, 613, 625, 630, 688], "ζ = 1/4*": [59, 59, 87, 160, 161, 182, 186, 212, 221, 224, 224, 225, 228, 239, 260, "…", 613, 621, 626, 654, 690], "ζ = 1/2": [110, 111, 118, 119, 158, 182, 186, 191, 212, 225, 228, 231, 232, 246, 254, "…", 592, 625, 625, 627, 669, 691]}}, "density_of_states": {"bin_width_cm-1": 40, "percent_of_modes": [0, 0, 1, 1, 3, 6, 9, 10, 6, 14, 20, 10, 4, 6, 5, 3, 2, 0]}, "mean_frequency_cm-1": 390, "mean_frequency_by_element_cm-1": {"Mg": 349, "Ni": 233, "Co": 227, "O": 446}, "debye_temperature_of_the_mean_frequency_K": 748, "widest_gap_cm-1": 0, "zero_point_energy_meV_per_atom": 72.5, "vibrational_free_energy_meV_per_atom": {"50 K": 73, "100 K": 72, "200 K": 68, "298 K": 56, "600 K": -13, "1000 K": -160}, "vibrational_entropy_J_per_K_mol_atoms": {"50 K": 0.2, "100 K": 1.5, "200 K": 7.6, "298 K": 14.1, "600 K": 29.0, "1000 K": 41.1}, "isochoric_heat_capacity_J_per_K_mol_atoms": {"50 K": 0.6, "100 K": 4.4, "200 K": 13.7, "298 K": 18.6, "600 K": 23.1, "1000 K": 24.2}, "isochoric_specific_heat_at_298_K_J_per_g_K": 0.832, "mean_on_site_force_constant_N_per_m": {"Mg": 190, "Ni": 212, "Co": 204, "O": 197}, "rms_displacement_along_one_axis_at_298_K_Å": {"Mg": 0.063, "Ni": 0.058, "Co": 0.059, "O": 0.063}, "rms_displacement_along_one_axis_at_0_K_Å": {"Mg": 0.047, "Ni": 0.037, "Co": 0.037, "O": 0.051}, "rms_displacement_by_axis_at_298_K_Å": {"Mg": {"a": 0.063, "b": 0.063, "c": 0.063}, "Ni": {"a": 0.058, "b": 0.057, "c": 0.059}, "Co": {"a": 0.059, "b": 0.059, "c": 0.06}, "O": {"a": 0.063, "b": 0.063, "c": 0.063}}}, "ground_state": {"method": "r²SCAN+U", "program": "dft", "energy_above_hull_meV_per_atom": 0, "magnetic_order": "antiferromagnetic"}, "notes_on_the_results": {"notes": ["The zone's boundary is listed only where a wave doubles the cell. The softest mode there has 32% of its kinetic energy on Mg, 27% on O, 22% on Co and 19% on Ni.", "The spectrum has no gap wider than 6 cm⁻¹.", "The forces are those of its calculated antiferromagnetic order at 0 K.", "Its d or f orbitals are ordered, and how its modes split depends on which of their states the search found."]}, "run_times": {"this_property": ["r²SCAN+U single point, 457 runs (spin-polarised): from 43 s (64 atoms, 32 k-points) to 5.4 min (128 atoms, 16 k-points) on 16 vCPUs, summing to 14 h.", "PBEsol+U single point, 2 runs (64 atoms, 16 k-points, spin-polarised): 18 to 37 s each on 16 vCPUs (AMD EPYC).", "PBEsol+U search for the lowest filling of the orbitals (64 atoms, 4 k-points, spin-polarised, light settings): 4.0 min on 16 vCPUs (AMD EPYC).", "PBEsol+U relaxation, 2 runs (64 atoms, spin-polarised): 37 s (16 k-points, 5 steps) and 75 s (90 k-points, 2 steps) on 16 vCPUs (AMD EPYC).", "PBEsol+U single point with band energies, 2 runs (64 atoms, 90 k-points, spin-polarised): 2.2 min (bands at 46 k-points) and 2.8 min (bands at 79 k-points) on 16 vCPUs (AMD EPYC).", "PBEsol+U DFPT permittivity and Born charges with their ground state (64 atoms, 36 k-points, further k-points of its own for the field's response, spin-polarised): 23 min on 16 vCPUs (AMD EPYC).", "phonopy, phonon spectrum and thermal properties from given force constants (32 atoms): 19 s on 4 vCPUs (AMD EPYC).", "phonopy, phonon density of states from given force constants (32 atoms): 8 s on 4 vCPUs (AMD EPYC).", "phonopy, phonon dispersion from given force constants (32 atoms): 2 s on 4 vCPUs (AMD EPYC).", "Together these used 228 vCPU-hours."]}}